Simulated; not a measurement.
{"formula": "B6O", "space_group": "R-3m", "property": "relaxed structure and ground state", "method": {"name": "optB88-vdW", "program": "VASP 6.6.1", "in_general": "The crystal is relaxed with density functional theory in VASP, a plane-wave PAW code, using optB88-vdW, a nonlocal van der Waals functional, with spin. DFT starts from a learned potential's guess (PET-MAD or PET-OMat) where that lies near the starting structure, and from the starting structure too where the guess goes far. A few collinear magnetic orders are tried wherever a moment survives, and the relaxation keeps the starting symmetry unless such an order lowers it. All this is at 0 K, for perfectly ordered crystals, without zero-point energy, spin–orbit coupling or a Hubbard U. VASP gives the energies, forces and stresses, and our own optimiser moves the atoms and the cell, with the stress corrected for the finite cutoff."}, "structure": {"cell": {"a": 5.39, "c": 12.3}, "sites": [["B", "18h", 0.1104, 0.8896, 0.3871], ["B", "18h", 0.1584, 0.8416, 0.1404], ["O", "6c", 0, 0, 0.1216]], "relaxed_in": "optB88-vdW", "starting_structure": "a measured one from the Crystallography Open Database", "before_relaxation": {"space_group": "R-3m", "cell": {"a": 5.374, "c": 12.331}, "sites": [["B", "18h", 0.1123, 0.8877, 0.3877], ["B", "18h", 0.152, 0.848, 0.138], ["O", "6c", 0, 0, 0.125]]}}, "values": {"volume_Å3_per_atom": 7.37, "density_g_per_cm3": 2.6, "formation_energy_eV_per_atom": -0.76, "band_gap_eV": 2.08, "least_direct_gap_eV": 2.08, "magnetic_order": "none"}, "measured": ["Measured at an unlisted temperature: a = 5.374 Å and c = 12.331 Å (AIP Conference Proceedings 231, 201, 1991; COD 1540089). The relaxed volume is 0.3% larger. In the measured cell, the relaxed fractional coordinates put every atom within 0.07 Å of its measured place."], "notes_on_the_results": {"notes": ["Relaxed B₆O: space group R-3m, 14 atoms in the primitive cell, 7.37 Å³ per atom, 2.60 g/cm³", "Neighbours: B1 has 6 B at 1.69 to 1.81 Å. B2 has 1 O at 1.50 Å and 5 B (2 at 1.76, 2 at 1.78 and 1 at 1.81 Å). O has 3 B at 1.50 Å.", "Formation energy: −0.760 eV per atom, from α-rhombohedral B (space group R-3m) and O₂ molecules.", "Magnetism: no moments survive from a start with parallel spins.", "Band gap (optB88-vdW): 2.08 eV, direct, at the zone-boundary point k = (0, 0, 1.5). Here k is in the reciprocal axes of the conventional cell."]}, "run_times": {"this_calculation": ["VASP, optB88-vdW single point, 2 runs (14 atoms): 19 s (50 k-points, spin-polarised, light settings) and 31 s (6×6×6 k-mesh) on 16 vCPUs.", "The learned potential PET-OMat, finite-difference Hessian to precondition DFT's relaxation (14 atoms): 9 s on 4 vCPUs (Intel Xeon).", "VASP, optB88-vdW relaxation (14 atoms, 50 k-points, 3 steps): 53 s on 16 vCPUs (Intel Xeon).", "VASP, optB88-vdW single point with band energies (14 atoms, 108 k-points, bands at 68 k-points): 38 s on 16 vCPUs (Intel Xeon).", "Together these used 38 vCPU-minutes."]}}